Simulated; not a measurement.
{"formula": "Mg2ScTi3S8", "space_group": "R-3m", "property": "magnetic ground state among collinear orders", "method": {"name": "r²SCAN", "program": "dft", "known_error": "On metals with no moment on V to Ni or in an f shell in our tests, it told rightly whether a magnet has a net moment or is an antiferromagnet in 4 of 7, gave moments to 7 of 18 that have no magnetic order, and made weak magnets' moments several times too large. Its competing phases and elements may have used any of our builds. Put on one zero, their energies agreed within 0.13 meV per atom in nine of ten, but about one magnetic run in fifty ended in another state."}, "notes": ["The moments are spins alone, and a site's is that within a sphere whose radius is about 0.4 of its atom's shortest bond.", "r²SCAN can give a metal moments that are too large, or that the real one lacks, and can choose the wrong order."], "caution": "Some of these results are doubtful; see the notes after them.", "values": {"magnetic_order": "antiferromagnetic", "kind_of_order_is_decided_in_this_method": false, "net_moment_μB_per_formula_unit": 0.0, "site_moments_μB": {"Ti": [0.79, -0.79]}, "list_of_orders": [{"order": "the ground state's order (spins opposed in none of the Ti–Ti pairs at 3.67 Å and all at 6.45 Å)", "energy_meV_per_magnetic_atom": -2.3}, {"order": "parallel spins", "energy_meV_per_magnetic_atom": 0}, {"order": "spins opposed in 1/3 of the Ti–Ti pairs at 3.67 Å and 2/3 at 6.45 Å", "energy_meV_per_magnetic_atom": 8.4}, {"order": "spins opposed in 1/3 of the Ti–Ti pairs at 3.67 Å and 1/3 at 6.45 Å", "energy_meV_per_magnetic_atom": 9.8}]}, "structure": {"cell": {"a": 7.344, "c": 18.288}, "sites": [["Mg", "6c", 0, 0, 0.3728], ["Sc", "3a", 0, 0, 0], ["Ti", "9d", 0.5, 0, 0.5], ["S", "6c", 0, 0, 0.2402], ["S", "18h", 0.1568, 0.8432, 0.089]], "relaxed_in": "r²SCAN", "starting_structure": "a calculated one from the Materials Project"}, "ground_state": {"method": "r²SCAN", "program": "dft", "energy_above_hull_meV_per_atom": 56}, "notes_on_the_results": {"notes": ["By their coarse meshes of k-points, the list's energies can be several meV off.", "The magnetic order is undecided, since the lowest states are too close to rank with confidence. One of them has a net moment of 3.0 μB per formula unit, and the values are for another. Spins are parallel out to 6.36 Å, and opposed in all of the Ti–Ti pairs at 6.45 Å and in none at 7.34 Å. The spins form alternating (001) layers, 6.1 Å apart.", "This is the lowest state found from nine collinear starts. The list's distances and energies, per Ti, are from rougher runs with fewer k-points, on the structure relaxed from parallel spins. With the full k-points, and relaxed only where that promised a gain, this state lies 2.3 meV per Ti below parallel spins. Relaxing this order promised next to no gain, so its structure is the one to which the parallel start relaxed. The list leaves out further states, from +21 up.", "The ground state's bands, in r²SCAN, touch or overlap only slightly, and that functional can close a real gap."]}}